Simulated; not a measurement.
{"formula": "BaGd2Si3O10", "space_group": "P2_1/m", "property": "relaxed structure and formation energy", "method": {"name": "r²SCAN", "program": "dft", "known_error": "On oxides and halides in our tests, it missed measured formation enthalpies by 0.07 eV per atom and volumes by 1% on average. Its competing phases and elements may have used any of our builds. Put on one zero, their energies agreed within 0.13 meV per atom in nine of ten, but about one magnetic run in fifty ended in another state."}, "notes": ["A learned potential took the relaxation's first steps, and DFT finished it. No distortion of lower symmetry was looked for, except any that an order of spins or orbitals brings, so the crystal may be unstable against one.", "The hull is built from a list of measured and predicted phases of these elements, in the same method. Most of those were relaxed by a learned potential and then loosely by DFT, which in a few left the potential's cell as it was.", "A label such as Si1 counts that element's sites, in the structure's order.", "Our list of phases has no other structure of this formula, so none was compared.", "The gap in r²SCAN is typically 20 to 30% too narrow, by our tests.", "r²SCAN can choose the wrong magnetic order, or give one to a crystal that really has none."], "structure": {"cell": {"a": 5.451, "b": 12.248, "c": 6.94, "beta": 106.4}, "sites": [["Ba", "2e", 0.2361, 0.25, 0.4841], ["Gd", "4f", 0.1612, 0.5976, 0.1872], ["Si", "2e", 0.4148, 0.25, 0.0113], ["Si", "4f", 0.3047, 0.5638, 0.7146], ["O", "2e", 0.1243, 0.25, 0.8662], ["O", "2e", 0.6207, 0.25, 0.8839], ["O", "4f", 0.1027, 0.5538, 0.8492], ["O", "4f", 0.1684, 0.626, 0.5073], ["O", "4f", 0.4253, 0.0531, 0.6878], ["O", "4f", 0.4505, 0.1428, 0.1593]], "relaxed_in": "r²SCAN", "before_relaxation": {"source": "a measured one from the Crystallography Open Database", "space_group": "P2_1/m", "cell": {"a": 5.435, "b": 12.241, "c": 6.932, "beta": 106.26}, "sites": [["Ba", "2e", 0.2369, 0.25, 0.4805], ["Gd", "4f", 0.1611, 0.5973, 0.1879], ["Si", "2e", 0.4143, 0.25, 0.0094], ["Si", "4f", 0.3042, 0.5648, 0.7152], ["O", "2e", 0.1222, 0.25, 0.8659], ["O", "2e", 0.6198, 0.25, 0.8816], ["O", "4f", 0.0993, 0.5557, 0.8489], ["O", "4f", 0.1715, 0.6272, 0.5083], ["O", "4f", 0.4235, 0.0528, 0.6889], ["O", "4f", 0.4498, 0.1427, 0.1577]]}}, "values": {"formation_energy_eV_per_atom": -3.392, "energy_above_hull_meV_per_atom": 4, "cohesive_energy_eV_per_atom": 6.67, "band_gap_eV": 5.08, "gap_is_direct": true, "least_direct_gap_eV": 5.08, "density_g_per_cm3": 5.2, "volume_Å3_per_atom": 13.89, "magnetic_order": "antiferromagnetic", "kind_of_order_is_decided_in_this_method": true, "net_moment_μB_per_formula_unit": 0.0, "dimensions_of_bonding": 3, "is_polar": false, "nearest_neighbours_Å": {"Si–O": 1.61, "Gd–O": 2.24, "Ba–O": 2.69}, "neighbours": {"Ba": "12 O (8 at 2.69 to 3.11 and 4 at 3.48 to 3.57 Å) [1 more O at 4.16 Å]", "Gd": "6 O at 2.24 to 2.39 Å", "Si1 and Si2": "4 O at 1.61 to 1.68 Å [SiO₄ tetrahedron, angles 106 to 115°]", "O1 and O2": "1 Si at 1.61 to 1.62 Å, 2 Gd at 2.34 to 2.39 Å and 1 Ba at 2.88 to 2.97 Å", "O3": "1 Si at 1.64 Å, 2 Gd at 2.32 and 2.34 Å and 1 Ba at 3.48 Å", "O4 and O5": "1 Si at 1.61 Å, 1 Gd at 2.24 Å and 1 Ba at 2.69 to 2.84 Å", "O6": "2 Si at 1.64 and 1.68 Å (136° apart) and 1 Ba at 3.11 Å"}, "shortest_distances_of_other_pairs_Å": {"Si–Si": 3.08, "Gd–Si": 3.42, "Ba–Si": 3.51, "Gd–Gd": 3.6, "Ba–Gd": 3.91}, "lowest_mixture_of_other_formulas": [{"formula": "Ba2Gd2Si4O13", "space_group": "C2/c", "share_of_atoms": 0.656, "formation_energy_eV_per_atom": -3.372, "structure_is_from": "the Materials Project"}, {"formula": "Gd2Si2O7", "space_group": "Pnma", "share_of_atoms": 0.344, "formation_energy_eV_per_atom": -3.442, "structure_is_from": "the Materials Project"}], "energy_above_that_mixture_meV_per_atom": 4}, "measured": ["Measured at an unlisted temperature: a = 5.435 Å, b = 12.241 Å, c = 6.932 Å and β = 106.26° (Wierzbicka-Wieczorek et al., European Journal of Mineralogy, 2009; COD 9016202). The relaxed volume is 0.4% larger. In the measured cell, the relaxed fractional coordinates put every atom within 0.03 Å of its measured place.", "Measured: volume 13.84 Å³/atom (diffraction)."], "notes_on_the_results": {"notes": ["Through its 12 O, Ba shares faces with 2 Gd, edges with 2 Ba, 2 Gd and 6 Si, and corners with 4 Gd and 2 Si. Through its 6 O, Gd shares a face with 1 Ba, edges with 1 Ba and 2 Gd, and corners with 2 Ba and 6 Si. Through its 4 O, Si1 shares edges with 2 Ba, and corners with 4 Gd and 2 Si (Si–O–Si 136°). Through its 4 O, Si2 shares edges with 2 Ba, and corners with 1 Ba, 4 Gd and 1 Si (Si–O–Si 136°).", "The formation energy is relative to bcc Ba, ferromagnetic hcp Gd, diamond Si and O₂ molecules.", "The relaxed crystal is itself among the listed phases, one from the Materials Project, and the Materials Project or the COD lists a sample in its space group.", "The band gap is direct, at Γ. The valence bands are as high at a point near k = (0.18, 0, −0.42), to within 0.01 eV. Here k is in the reciprocal axes of the conventional cell."]}, "run_times": {"relaxation_and_ground_state": ["The learned potential PET-OMat, first guess at the structure, which DFT may not use (32 atoms): 9 s on 4 vCPUs (Intel Xeon).", "r²SCAN single point (32 atoms, 24 k-points, spin-polarised): 29 s on 4 vCPUs (AMD EPYC).", "r²SCAN single point, 21 runs (spin-polarised): from 13 s (32 atoms, 24 k-points, light settings) to 57 s (32 atoms, 80 k-points) on 16 vCPUs (AMD EPYC), summing to 7.6 min.", "r²SCAN single point (32 atoms, 80 k-points, spin-polarised): 5 s on one H100 GPU.", "r²SCAN relaxation (32 atoms, 24 k-points, spin-polarised, 6 steps): 44 s on 16 vCPUs (Intel Xeon).", "r²SCAN single point with band energies, 2 runs (32 atoms, 80 k-points, spin-polarised): 2.5 min (bands at 80 k-points) and 2.7 min (bands at 58 k-points) on 16 vCPUs.", "r²SCAN single point with band energies (32 atoms, 80 k-points, bands at 51 k-points, spin-polarised): 6 s on one H100 GPU.", "Together these used 3.6 vCPU-hours and 11 s of an H100."]}}